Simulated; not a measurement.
{"material": "amorphous Al₃₂Ta₇Te₆₁ oxide", "nominal_atomic_percent": {"Al": 11.13, "O": 65.22, "Ta": 2.43, "Te": 21.22}, "how_its_cells_were_made": "The learned potential PET-MAD-S 1.6 cooled 6 melts of about 102 atoms (starting temperature 3200 to 4000 K) at 70 to 89 K/ps, with its pressure corrected to DFT's, to 45% of their starting temperature, and then to 300 K in a few ps. VASP, in r²SCAN+rVV10 without spin, then relaxed each glass's atoms and volume at 0 K. Springs kept the hot anions from pairing. So fast a quench leaves more disorder than a real glass has, and the composition may really crystallise or unmix.", "cell": "Number 5 of 6. One cell's values scatter about the glass's.", "atoms_in_the_cell": {"Al": 11, "O": 68, "Ta": 3, "Te": 22}, "structure": {"method": "A learned potential's quench, last relaxed in r²SCAN+rVV10 by our DFT code.", "cubic_cell_side_angstrom": 11.677, "positions_angstrom": {"Al": [[6.07, 5.24, 9.88], [4.64, 2.91, 3.97], [3.06, 0.86, 8.4], [8.67, 5.13, 2.93], [9.33, 0.33, 2.03], [1.31, 4.36, 2.8], [2.06, 6.16, 8.68], [1.75, 9.52, 3.23], [9.0, 4.01, 9.42], [1.04, 7.56, 0.28], [6.8, 10.52, 8.76]], "O": [[6.03, 11.27, 7.04], [10.64, 0.4, 3.18], [5.73, 4.59, 4.58], [3.48, 2.43, 7.82], [0.43, 6.52, 8.15], [9.92, 3.21, 8.13], [4.56, 4.61, 9.26], [9.69, 11.3, 0.5], [9.67, 10.37, 5.32], [7.54, 5.42, 6.04], [0.05, 5.25, 3.64], [5.26, 2.51, 11.21], [6.22, 5.08, 0.0], [1.89, 7.72, 3.96], [8.82, 8.82, 1.09], [7.13, 9.82, 4.93], [1.07, 8.4, 10.44], [5.35, 10.36, 0.24], [11.24, 1.86, 10.6], [2.49, 6.57, 0.51], [1.43, 8.34, 1.79], [8.3, 3.71, 3.87], [6.43, 0.32, 9.71], [6.33, 8.99, 2.42], [0.07, 9.67, 3.95], [3.64, 0.35, 0.99], [3.6, 1.41, 3.94], [1.21, 4.13, 1.04], [2.75, 9.79, 4.86], [10.04, 1.47, 5.87], [4.92, 6.4, 6.6], [1.68, 5.3, 10.16], [4.25, 7.3, 4.18], [1.31, 0.97, 8.72], [0.36, 9.24, 7.68], [10.18, 5.19, 10.12], [1.68, 11.23, 2.67], [9.9, 8.0, 10.32], [6.09, 2.15, 4.68], [11.24, 6.68, 0.63], [8.93, 1.98, 1.68], [8.05, 11.09, 2.78], [7.17, 5.95, 2.46], [5.8, 7.01, 10.0], [1.31, 10.77, 11.61], [3.71, 0.31, 9.91], [9.43, 4.67, 1.42], [10.79, 10.38, 9.94], [1.23, 2.76, 3.5], [4.79, 6.79, 1.59], [7.49, 4.73, 9.08], [2.72, 5.38, 2.88], [11.37, 7.18, 5.69], [2.61, 5.03, 7.46], [8.23, 10.33, 7.64], [5.37, 9.45, 8.86], [3.25, 7.48, 8.73], [3.34, 3.55, 5.16], [3.26, 11.36, 7.11], [6.25, 0.9, 1.16], [4.69, 9.03, 6.27], [9.38, 6.44, 3.85], [7.79, 9.92, 10.19], [3.6, 9.27, 2.27], [4.81, 3.21, 2.23], [0.61, 3.09, 6.44], [8.77, 3.06, 10.92], [2.21, 2.73, 10.67]], "Ta": [[9.31, 9.79, 11.14], [3.06, 7.12, 2.38], [5.19, 0.54, 11.02]], "Te": [[11.24, 11.3, 4.76], [10.07, 3.0, 0.58], [4.43, 8.29, 9.94], [9.64, 6.46, 11.39], [7.25, 3.5, 5.41], [7.94, 11.2, 6.01], [10.45, 3.23, 6.28], [6.5, 6.75, 0.91], [4.97, 10.56, 2.09], [0.93, 10.13, 9.7], [6.28, 2.82, 1.14], [0.73, 2.64, 9.41], [4.23, 4.13, 7.44], [6.13, 6.46, 5.21], [2.14, 2.07, 5.0], [10.92, 7.77, 7.49], [1.76, 0.51, 1.09], [3.13, 7.99, 5.6], [4.53, 10.88, 5.83], [8.07, 9.27, 3.11], [2.66, 4.48, 11.54], [11.17, 7.04, 3.78]]}}, "density": {"method": "The volume that VASP's r²SCAN+rVV10 gave after the learned potential's quench.", "known_error": "It was 4% from the measured density (root mean square) in 45 oxide glasses and dense films.", "g_per_cm3": 4.94}, "thermal_conductivity": {"method": "Calculated by the harmonic theory of Allen and Feldman, in r²SCAN+rVV10 without spin, by our plane-wave PAW DFT code. That relaxed the cell's atoms again at its volume, to 0.003 eV/Å, and found its force constants by perturbation theory, at 500 eV and Γ. They were interpolated to 4×4×4 wavevectors, with the long-ranged forces of the Born charges. A mode's diffusivity sums its couplings to the others by the heat flux, and we gave that sum's delta function a Gaussian's standard deviation of 1 meV, which is four spacings of the lower half of the modes. The modes have Bose–Einstein statistics, and the structure is frozen at every temperature. Anharmonicity, the long free paths of sound waves, any electrons' heat and a film's interfaces are left out.", "known_error": "It usually reads low, and it failed its check on films. For about 55 bulk oxide glasses at room temperature, it gave a median 0.8 of the measured value, and 0.65 to 1.1 for eight in ten. About a quarter of those were measured as diffusivities, which we multiplied by our own heat capacities. For 19 oxide and nitride films the median was 0.8 too, but that range was 0.5 to 1.6, and it predicted the changes between one laboratory's films no better than assuming none. In–Zn and In–Ga–Zn oxides read 0.45 to 0.75, and no oxide of Hf or Zr could be checked. Other temperatures are nearly unchecked, and the cold values can be much lower still, as Si₃N₄'s was at 100 K.", "cautions": ["Some of these results are doubtful; see the notes after them."], "at_300_k_w_per_m_k": 0.533, "along_x_y_and_z_at_300_k_w_per_m_k": [0.57, 0.472, 0.555], "by_temperature_w_per_m_k": {"100 K": 0.312, "150 K": 0.401, "200 K": 0.461, "250 K": 0.502, "300 K": 0.533, "400 K": 0.572, "500 K": 0.595, "600 K": 0.609}, "notes_on_the_results": {"cautions": ["In this cell, some interpolated modes away from Γ are imaginary, and are left out."]}}, "dielectric_response": {"method": "Perturbation theory in r²SCAN+rVV10 by our DFT code, on a shifted 2×2×2 mesh, with the ions' part from the harmonic modes at Γ. One soft mode can dominate that part in a cell.", "known_error": "These weren't themselves checked against measurements. In 356 oxide cells both constants were a median 2% above those of a method in VASP, whose static constant erred by about 25% against measured oxides. That one was 1.6 to 1.8 times too high for five of nine films with much La or Zr, and only 0.4 to 0.6 of the four highest measured constants, those of Nb₂O₅, SrTa₂O₆, LaLuO₃ and a bismuth borate.", "electronic_dielectric_constant": 3.72, "static_dielectric_constant": 14.7, "mean_born_charges_e": {"Al": 3.11, "O": -1.97, "Ta": 5.23, "Te": 3.82}}, "run_times": ["r²SCAN+rVV10 relaxation, perturbation theory with a field and Allen–Feldman sums in our DFT code (104 atoms): 792 s on 16 vCPUs (AMD EPYC)."]}